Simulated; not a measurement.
{"formula": "I", "space_group": "Cmce", "property": "relaxed structure and ground state", "method": {"name": "r²SCAN+rVV10", "program": "dft", "spin_orbit_shift_from": {"band gap": "r²SCAN+rVV10+SOC"}, "in_general": "The crystal is relaxed with density functional theory in a plane-wave PAW code, using r²SCAN+rVV10, with spin. That is r²SCAN, a meta-GGA functional, with the nonlocal rVV10 term for dispersion forces. DFT starts from a learned potential's guess (PET-MAD or PET-OMat) where that lies near the starting structure, and from the starting structure too where the guess goes far. A few collinear magnetic orders are tried wherever a moment survives, and the relaxation keeps the starting symmetry unless such an order lowers it. All this is at 0 K, for perfectly ordered crystals, without zero-point energy, spin–orbit coupling or a Hubbard U."}, "values": {"volume_Å3_per_atom": 40.67, "density_g_per_cm3": 5.18, "formation_energy_eV_per_atom": 0.0, "cohesive_energy_eV_per_atom": 1.45, "band_gap_eV": 1.14, "least_direct_gap_eV": 1.33, "formation_energy_with_spin_orbit_eV_per_atom": 0.0, "band_gap_with_spin_orbit_eV": 0.94, "magnetic_order": "none"}, "structure": {"cell": {"a": 7.337, "b": 4.545, "c": 9.757}, "sites": [["I", "8f", 0, 0.1622, 0.1207]], "relaxed_in": "r²SCAN+rVV10", "starting_structure": "a measured one from the Crystallography Open Database", "before_relaxation": {"space_group": "Cmce", "cell": {"a": 7.255, "b": 4.795, "c": 9.78}, "sites": [["I", "8f", 0, 0.15, 0.117]]}}, "measured": ["Measured at an unlisted temperature: a = 7.255 Å, b = 4.795 Å and c = 9.780 Å (Harris et al., Journal of the American Chemical Society, 1928; COD 1010091). Cells that old were often given in kX units, and so may be 0.2% too short. The relaxed volume is 4.4% smaller. In the measured cell, the relaxed fractional coordinates put every atom within 0.07 Å of its measured place. One I atom's nearest I in the measured crystal lies at 2.70 Å, and in the relaxed one those two lie 2.78 Å apart. Either the calculation or the measurement may be at fault, since published coordinates are often much less sure than the cell."], "notes_on_the_results": {"notes": ["Relaxed I: space group Cmce, 4 atoms in the primitive cell, 40.67 Å³ per atom, 5.18 g/cm³", "Neighbours: I has 1 I at 2.78 Å.", "The strongest bonds, judged by their lengths, form separate I₂ groups, and the shortest contact between those is I–I at 3.40 Å.", "Formation energy: 0.000 eV per atom, from solid I₂ (space group Cmce).", "Magnetism: no moments survive from a start with parallel spins.", "Band gap (r²SCAN+rVV10): 1.14 eV, indirect, from Γ to a point near k = (1, 0.11, 0). The least direct gap is 1.33 eV, at Γ. Here k is in the reciprocal axes of the conventional cell.", "Band gap in r²SCAN+rVV10, with spin–orbit coupling: 0.94 eV, against 1.14 eV without it. With it the least direct gap is 1.26 eV.", "In r²SCAN+rVV10 the coupling hardly changes the formation energy."]}, "run_times": {"this_calculation": ["r²SCAN+rVV10 single point, 2 runs (4 atoms): 4 s (48 k-points) and 13 s (75 k-points, spin-polarised) on 4 vCPUs.", "r²SCAN+rVV10 relaxation, 2 runs (4 atoms): 56 s (75 k-points, 12 steps) and 57 s (252 k-points, 8 steps) on 4 vCPUs (Intel Xeon).", "r²SCAN+rVV10 single point with band energies, 6 runs (4 atoms, 60 k-points): from 7 s (bands at 6 k-points) to 15 s (bands at 53 k-points) on 4 vCPUs, summing to 64 s.", "r²SCAN+rVV10+SOC single point with band energies (4 atoms, 48 k-points, bands at 12 k-points): 23 s on 4 vCPUs (AMD EPYC).", "r²SCAN+rVV10+SOC single point with band energies (4 atoms, 48 k-points, with a search for the band edges over many further k-points): 99 s on 16 vCPUs (AMD EPYC).", "Together these used 41 vCPU-minutes."]}}